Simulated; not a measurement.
{"formula": "LaIn2Ge", "space_group": "P4/mmm", "property": "Bader charges", "method": {"name": "r²SCAN, with Bader's analysis of the density", "program": "our DFT code", "known_error": "In our tests on over 100 crystals, our DFT code's and VASP's mean charges of an element differed by 0.01 e in the median, and by about 0.3 e at most, in perchlorates, where our DFT code's match a calculation with all the electrons."}, "notes": ["A Bader charge is not an oxidation state: in a salt it's usually smaller, and in an alloy it also counts how the atoms share the space.", "Our own script averages the atoms' charges, and gives any maximum of the density on a bond between two like atoms of a non-metal or metalloid to those atoms.", "Electrons between the atoms, as in an electride, count as an atom's unless the density has a maximum there."], "values": {"mean_charges_e": {"La": 1.3, "In": -0.23, "Ge": -0.85}, "mean_basin_volumes_Å3": {"La": 22.7, "In": 25.9, "Ge": 26.8}}, "structure": {"cell": {"a": 4.504, "c": 4.995}, "sites": [["La", "1a", 0, 0, 0], ["In", "2e", 0, 0.5, 0.5], ["Ge", "1c", 0.5, 0.5, 0]], "relaxed_in": "r²SCAN", "starting_structure": "a calculated one from the Alexandria database"}, "ground_state": {"method": "r²SCAN", "program": "our DFT code", "energy_above_hull_meV_per_atom": 51, "magnetic_order": "none"}, "notes_on_the_results": {"notes": ["The remaining notes are on the crystal's structure and ground state.", "Another structure of this formula, one built by analogy with a form of LaIn₂Pb, in space group P4mm, lies 42 meV per atom below the crystal."]}, "run_times": {"this_property": ["Our DFT code, r²SCAN single point with Bader charges (4 atoms, 2,178 k-points): 48 s on 4 vCPUs (Intel Xeon)."]}}